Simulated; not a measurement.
{"formula": "SrBiO2(NO3)", "space_group": "Cm", "property": "relaxed structure and formation energy", "method": {"name": "r²SCAN", "program": "dft", "known_error": "On oxides and halides in our tests, it missed measured formation enthalpies by 0.07 eV per atom and volumes by 1% on average. Its competing phases and elements may have used any of our builds. Put on one zero, their energies agreed within 0.13 meV per atom in nine of ten, but about one magnetic run in fifty ended in another state."}, "notes": ["The values with spin–orbit coupling rest on a further run, with no atom moved. All the others leave it out. In our tests on four compounds of Pb, formation energies lay 0.12 eV per atom below measured enthalpies on average without the coupling, and 0.03 below with it.", "The hull is built from a list of measured and predicted phases of these elements, in the same method. Most of those were relaxed by a learned potential and then loosely by DFT, which in a few left the potential's cell as it was.", "Without spin–orbit coupling, which lowers free atoms of Tl, Pb, Bi and Po, the cohesive energy is too high.", "A label such as N1 counts that element's sites, in the structure's order."], "caution": "Some of these results are doubtful; see the notes after them.", "values": {"formation_energy_eV_per_atom": -1.498, "energy_above_hull_meV_per_atom": 0, "cohesive_energy_eV_per_atom": 4.38, "band_gap_eV": 2.37, "gap_is_direct": false, "least_direct_gap_eV": 2.6, "density_g_per_cm3": 5.41, "volume_Å3_per_atom": 14.99, "magnetic_order": "none", "formation_energy_with_spin_orbit_eV_per_atom": -1.449, "band_gap_with_spin_orbit_eV": 2.39, "least_direct_gap_with_spin_orbit_eV": 2.62, "dimensions_of_bonding": 3, "is_polar": true, "nearest_neighbours_Å": {"N–O": 1.25, "Bi–O": 2.18, "Sr–O": 2.48}, "neighbours": {"Sr": "8 O at 2.48 to 2.87 Å [2 more O at 3.48 to 3.56 Å]", "Bi": "5 O (4 at 2.18 to 2.20 and 1 at 3.01 Å) [1 more O at 3.24 Å]", "N1 and N2": "3 O at 1.25 to 1.26 Å", "O1 and O2": "1 N at 1.25 to 1.26 Å and 2 Sr at 2.77 to 2.87 Å", "O3": "1 N at 1.25 Å and 1 Sr at 2.69 Å", "O4 and O5": "2 Bi at 2.18 to 2.20 Å (104 to 105° apart) and 2 Sr at 2.48 to 2.53 Å", "O6": "1 N at 1.25 Å, 1 Sr at 2.77 Å and 1 Bi at 3.01 Å"}, "shortest_distances_of_other_pairs_Å": {"Bi–Bi": 3.47, "Sr–Bi": 3.73, "Sr–Sr": 3.92}, "lowest_mixture_of_other_formulas": [{"formula": "Sr(NO3)2", "space_group": "Pa-3", "share_of_atoms": 0.562, "formation_energy_eV_per_atom": -1.171, "structure_is_from": "the Materials Project"}, {"formula": "SrBi2O4", "space_group": "C2/m", "share_of_atoms": 0.438, "formation_energy_eV_per_atom": -1.855, "structure_is_from": "the Materials Project"}], "energy_above_that_mixture_meV_per_atom": -28}, "structure": {"cell": {"a": 5.688, "b": 14.469, "c": 5.83, "beta": 89.49}, "sites": [["Sr", "4b", 0, 0.1569, 0], ["Bi", "4b", -0.0013, 0.3187, 0.5029], ["N", "2a", 0.4791, 0, 0.9708], ["N", "2a", 0.9818, 0, 0.4744], ["O", "2a", 0.2828, 0, 0.8747], ["O", "2a", 1.0501, 0, 0.2674], ["O", "4b", 0.075, 0.4246, 1.0183], ["O", "4b", 0.2474, 0.2484, 0.2722], ["O", "4b", 0.2476, 0.2493, 0.7328], ["O", "4b", 0.4477, 0.4249, 0.5736]], "relaxed_in": "r²SCAN", "before_relaxation": {"source": "a calculated one from the Materials Project", "space_group": "Cm", "cell": {"a": 5.832, "b": 14.694, "c": 5.991, "beta": 90.38}, "sites": [["Sr", "4b", 0, 0.1586, 0], ["Bi", "4b", 0.0029, 0.3158, 0.5026], ["N", "2a", 0.4824, 0, 0.9882], ["N", "2a", 0.9884, 0, 0.4849], ["O", "2a", 0.2664, 0, 0.9664], ["O", "2a", 0.9681, 0, 0.2733], ["O", "4b", 0.0873, 0.4246, 0.9986], ["O", "4b", 0.2509, 0.2493, 0.2717], ["O", "4b", 0.2524, 0.2481, 0.7327], ["O", "4b", 0.4981, 0.4248, 0.5869]]}}, "notes_on_the_results": {"notes": ["DFT reaches this structure both by itself and after a learned potential has taken the relaxation's first steps. No distortion of lower symmetry was looked for, except any that an order of spins or orbitals brings, so the crystal may be unstable against one.", "The crystal's relaxation moved far from the starting structure.", "Through its 8 O, Sr shares edges with 3 Sr and 3 Bi, and corners with 3 Bi and 4 N. Through its 5 O, Bi shares edges with 3 Sr and 2 Bi, and corners with 3 Sr and 1 N. Through its 3 O, N1 shares corners with 4 Sr. Through its 3 O, N2 shares corners with 4 Sr and 2 Bi.", "The formation energy is relative to fcc Sr (ferromagnetic in r²SCAN, unlike the real metal; the moments lower that metal by about 8 meV per Sr atom), rhombohedral Bi, N₂ molecules and O₂ molecules.", "Learned potentials relaxed some other structures of this formula and put them higher, and DFT didn't calculate them, so one may still be lower.", "The relaxed crystal is itself among the listed phases, one from Alexandria.", "No moments survive from a start with parallel spins.", "The band gap is indirect, from the zone-boundary point k = (0, 0, 0.5) to Γ. The least direct gap lies at a point near k = (0.04, 0, 0.28). Here k is in the reciprocal axes of the conventional cell.", "Without spin–orbit coupling, a wide gap in r²SCAN of an oxide of Bi is typically within about 10% of the measured edge of absorption."]}, "run_times": {"relaxation_and_ground_state": ["The learned potential PET-MAD, first guess at the structure, which DFT may not use (16 atoms): 12 s on 4 vCPUs (Intel Xeon).", "r²SCAN single point, 3 runs (16 atoms, 36 k-points): from 15 s to 25 s (spin-polarised) on 4 vCPUs (AMD EPYC), summing to 64 s.", "r²SCAN single point (16 atoms, 160 k-points): 13 s on 16 vCPUs (AMD EPYC).", "r²SCAN relaxation, 2 runs (16 atoms, 36 k-points): 11 s (8 steps) and 12 s (7 steps) on 16 vCPUs (AMD EPYC).", "r²SCAN single point with band energies (16 atoms, 36 k-points, bands at 91 k-points): 14 s on 16 vCPUs (AMD EPYC).", "r²SCAN single point with band energies, 3 runs (16 atoms, 36 k-points): from 17 s (bands at 15 k-points) to 24 s (bands at 21 k-points) on 4 vCPUs (AMD EPYC), summing to 59 s.", "r²SCAN+SOC single point with band energies (16 atoms, 36 k-points, bands at 13 k-points): 19 s on 16 vCPUs (AMD EPYC).", "Together these used 27 vCPU-minutes."]}}